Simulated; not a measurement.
{"subject": "3C-SiC with Ge on 0.926% of the Si sites (4.5×10²⁰ cm⁻³)", "series": ["Dopants on 0.926% of the Si sites of 3C-SiC (4.5×10²⁰ cm⁻³)", "Ge on Si in 3C-SiC"], "host": {"name": "3C-SiC", "space_group": "F-43m", "conventional_vectors_ang": {"a": [4.357, 0.0, 0.0], "b": [0.0, 0.0, 4.357], "c": [0.0, -4.357, 0.0]}, "about": "Its lattice was relaxed beforehand in our DFT code, with r²SCAN.", "conduction_edge_at": "X", "valence_edge_at": "Γ"}, "cell": {"about": "One neutral dopant in a periodic cell with the undoped lattice, so the dopants form an ordered array, all of them substitutional, with no pairs, clusters or compensating defects. It doesn't show whether so much can be dissolved, or how much of it would be active in a real sample. In particular, one neutral dopant can't form a negative DX centre by taking another's electron.", "formula": "Si107C108Ge", "nearest_dopants_apart_ang": 13.1, "vectors_ang": [[13.07, 0.0, 0.0], [0.0, 13.07, 0.0], [0.0, 0.0, 13.07]]}, "structure": {"method": "r²SCAN in VASP 6.6.1 (our patched build), on a k-mesh of 3×3×3, through Γ, with our own optimiser. PBEsol first relaxed 6 starts with no symmetry in a cell of 64 atoms: the dopant on its site, with its neighbours moved out or in, with a bond broken in either of two ways, and shaken. r²SCAN then relaxed the lowest few there, each with the symmetry that it nearly had, and the best once more with no symmetry and a bond stretched. The lowest, and up to three others that might be lower at this concentration, were then relaxed in this cell. A form with less symmetry is taken only if it's lower by about 0.03 eV. In r²SCAN, a dopant whose valence differs from the replaced atom's began with a moment, and unless one is given lost it, or was lower without it. A hybrid's own relaxation, which wasn't run, might trap a carrier that this leaves free.", "site": "Si site, beside 4 C", "point_group": "-43m", "keeps_the_site's_symmetry": true, "dopant's_move_ang": 0.0, "bonds_ang": ["C 1.959", "C 1.959", "C 1.959", "C 1.959"], "the_replaced_atom's_bonds_ang": ["C 1.887", "C 1.887", "C 1.887", "C 1.887"], "atoms_near_the_dopant_ang": ["Ge 0.000 0.000 0.000", "C 1.131 -1.131 -1.131", "C 1.131 1.131 1.131", "C -1.131 -1.131 1.131", "C -1.131 1.131 -1.131", "Si 0.003 2.190 2.190", "Si -0.003 2.190 -2.190", "Si -0.003 -2.190 2.190", "Si 0.003 -2.190 -2.190", "Si 2.190 0.003 2.190", "Si 2.190 -0.003 -2.190", "Si 2.190 2.190 0.003", "Si 2.190 -2.190 -0.003", "Si -2.190 -0.003 2.190", "Si -2.190 0.003 -2.190", "Si -2.190 2.190 -0.003", "Si -2.190 -2.190 0.003", "C 1.090 -1.090 3.267", "C 1.089 1.090 -3.268", "C 1.090 3.267 -1.089", "C 1.090 -3.268 1.090", "C 3.267 -1.090 1.089", "C 3.267 1.089 -1.089", "C -3.268 -1.089 -1.089", "C -3.268 1.090 1.090", "C -1.089 -1.089 -3.268", "C -1.089 1.090 3.268", "C -1.089 3.268 1.090", "C -1.089 -3.268 -1.089"]}, "lattice_strain": {"method": "r²SCAN in VASP 6.6.1 (our patched build): the doped cell's stress, less the undoped cell's and corrected for the plane waves' cutoff and the forces left on its atoms, over the host's stiffness. This is the strain that would free the cell, to first order, averaged over the dopant's orientations. It includes the free carriers' own effect. The bands below are at the undoped lattice, and the gap's further change is the undoped host's under this strain, in r²SCAN.", "known_error": "Against measured lattices, for 17 dopants in Si, Ge, diamond, GaAs, GaSb and two oxides, the median error in the strain over the dopants' density was 0.25 Å³, or 9%, with every sign right, which passed our check. In those oxides, Nb's in SrTiO₃ was 1% too large, and Sn's in In₂O₃ 37% too small. It has no layered host.", "mean_linear_strain_percent": 0.046, "linear_strain_over_the_dopants'_density_ang3": 1.02, "gap's_further_change_eV": 0.001}, "bands": {"method": "Each method is a self-consistent run in VASP 6.6.1 (our patched build) on the structure above, with a Gaussian smearing of 0.08 eV and no spin–orbit coupling. Our own script unfolds its orbitals by projecting them on the host's Bloch states. A doped cell's band edge is where most of the weight of the host's edge state has gone, so the dopant's own states may lie in the gap beyond it. Where the dopant splits degenerate states, an edge or valley is the mean of those that fold onto one k-point of the cell. Changes are from the same cell with no dopant, and an edge's own shift is against the mean potential at the cores of the host's atoms beyond the dopant's neighbours. A share on an atom is that of the weight within all the atoms' spheres. Carriers count as free where over half of their orbital (or 35%, if that gives a whole number of them) lies on the host's few states nearest the edge, or nearly all on its nearest dozen, and the edge itself holds some. Two filled orbitals that share one such state evenly count as one. The plane waves reach 430 eV, with the PAW files C_GW, Ge_d_GW and Si_GW.", "known_error": "For 11 isovalent dopants in tetrahedral hosts and In₂O₃, HSE06's change of gap, with the lattice free, always had the measured sign, and a median error of 0.02 eV, or 18% (15 to 34% in the meta-GGAs). It missed our check on the differences between one host's dopants. In our tests on F in ZnO and Al in Si, a cutoff of 620 eV with finer grids moved the meta-GGAs' change of gap, Fermi level and mass by at most 1%. For Al in 54 atoms of Si, a finer k-mesh moved HSE06's by 3%, 1% and under 1%. The array's shape matters. For 147 dopants in two shapes of cell, scaled to one concentration, r²SCAN's change of gap differed by a median of 0.012 eV (28% of it), and for one in ten by over 0.04 eV, or more than its own size.", "r²SCAN, a meta-GGA": {"k_mesh": "4×4×4, shifted off Γ", "spin": "It was run without spin.", "outcome": "It gives no free carriers.", "undoped_gap_eV": 1.72, "gap_change_eV": 0.003, "conduction_edge": {"shift_eV": 0.006, "weight_kept_percent": 100, "on_the_dopant_percent": 0.7}, "valence_edge": {"shift_eV": 0.003, "weight_kept_percent": 100, "on_the_dopant_percent": 0.4}, "gap_between_the_cell's_filled_and_empty_bands_at_the_k_points_run_eV": 1.724, "conduction_band_at_the_level_that_one_electron_for_each_dopant_would_reach": {"slope_over_the_undoped_band's": 1.0, "at_each_pair_of_k_points": [1.0, 1.0], "with_only_the_seven_nearest_put_down_to_the_array": 1.0, "with_the_array's_own_slowing": 1.0, "weight_kept_percent": 100, "on_the_dopant_percent": 0.7, "mostly_in_its_shell": "d", "on_the_replaced_atom_when_undoped_percent": 0.6}}, "TASK, a meta-GGA made for band gaps": {"k_mesh": "4×4×4, shifted off Γ", "spin": "It was run without spin.", "outcome": "It gives no free carriers.", "undoped_gap_eV": 1.99, "gap_change_eV": 0.003, "conduction_edge": {"shift_eV": 0.007, "weight_kept_percent": 100, "on_the_dopant_percent": 0.8}, "valence_edge": {"shift_eV": 0.004, "weight_kept_percent": 100, "on_the_dopant_percent": 0.4}, "gap_between_the_cell's_filled_and_empty_bands_at_the_k_points_run_eV": 1.993, "conduction_band_at_the_level_that_one_electron_for_each_dopant_would_reach": {"slope_over_the_undoped_band's": 1.0, "at_each_pair_of_k_points": [1.0, 1.0], "with_only_the_seven_nearest_put_down_to_the_array": 1.0, "with_the_array's_own_slowing": 1.0, "weight_kept_percent": 100, "on_the_dopant_percent": 0.7, "mostly_in_its_shell": "p", "on_the_replaced_atom_when_undoped_percent": 0.6}}, "LAK, a meta-GGA made for gaps and bonding": {"k_mesh": "4×4×4, shifted off Γ", "spin": "It was run without spin.", "outcome": "It gives no free carriers.", "undoped_gap_eV": 2.135, "gap_change_eV": 0.002, "conduction_edge": {"shift_eV": 0.006, "weight_kept_percent": 100, "on_the_dopant_percent": 0.7}, "valence_edge": {"shift_eV": 0.003, "weight_kept_percent": 100, "on_the_dopant_percent": 0.4}, "gap_between_the_cell's_filled_and_empty_bands_at_the_k_points_run_eV": 2.136, "conduction_band_at_the_level_that_one_electron_for_each_dopant_would_reach": {"slope_over_the_undoped_band's": 1.0, "at_each_pair_of_k_points": [1.0, 1.0], "with_only_the_seven_nearest_put_down_to_the_array": 1.0, "with_the_array's_own_slowing": 1.0, "weight_kept_percent": 100, "on_the_dopant_percent": 0.7, "mostly_in_its_shell": "p", "on_the_replaced_atom_when_undoped_percent": 0.7}}, "no_result": {"HSE06": "It wasn't run in this cell."}, "agreement": "The methods agree on the number of free carriers. At the undoped lattice the gap changes by no more than 0.01 eV in r²SCAN, TASK and LAK."}, "run_times": ["PBEsol relaxation of a doped cell in VASP, 6 runs (64 atoms): 100 to 294 s each on 8 vCPUs (AMD EPYC).", "r²SCAN relaxation of a doped cell in VASP (64 atoms): 555 s on 8 vCPUs (AMD EPYC).", "r²SCAN relaxation of a doped cell in VASP (64 atoms): 1,906 s on 16 vCPUs (AMD EPYC).", "r²SCAN relaxation of a doped cell in VASP (216 atoms): 3,379 s on 32 vCPUs (AMD EPYC).", "r²SCAN stress of the doped cell in VASP (216 atoms): 1,346 s on 32 vCPUs (AMD EPYC).", "r²SCAN stress of the undoped cell in VASP (216 atoms): 1,620 s on 32 vCPUs (AMD EPYC).", "r²SCAN bands of the doped cell in VASP (216 atoms): 3,095 s on 32 vCPUs (AMD EPYC).", "r²SCAN bands of the undoped cell in VASP (216 atoms): 1,321 s on 32 vCPUs (AMD EPYC).", "TASK bands of the doped cell in VASP (216 atoms): 906 s on 32 vCPUs (AMD EPYC).", "TASK bands of the undoped cell in VASP (216 atoms): 814 s on 32 vCPUs (AMD EPYC).", "LAK bands of the doped cell in VASP (216 atoms): 1,603 s on 32 vCPUs (AMD EPYC).", "LAK bands of the undoped cell in VASP (216 atoms): 1,505 s on 32 vCPUs (AMD EPYC)."]}